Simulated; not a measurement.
{"formula": "Sr6TiO8", "space_group": "Fm-3m", "property": "point defect", "of": {"defect": "F on O's site", "site": ["O", "24e", 0.203, 0, 0]}, "method": {"name": "r²SCAN supercell at one k-point, searched from several starting structures in PBEsol, corrected for its size, and set against HSE06's band edges", "program": "VASP 6.6.1, with our DFT code for the band edges and the permittivity, and pydefect 0.10.1 for the correction"}, "notes": ["Only the nearest neighbours are listed, so longer bonds may be left out. In such a compound of Ti, HSE06's gap may be too wide as well as too narrow, and the levels' depths err with it. The edges' error also passes into the formation energies of charged states, and of those with a shallow or localised carrier.", "The remaining notes are on the crystal's structure and ground state.", "In a wide-gap oxide of Ti, V, Nb, Ta, Mo or W, the gap in r²SCAN is typically 0 to 15% below the measured edge of absorption, by our tests."], "caution": "Some of these results are doubtful; see the notes after them.", "values": {"host_band_gap_eV": 4.75, "stable_charges": [1, 0], "further_charges_may_be_stable": true, "transition_levels": [{"charges": "+1/0", "above_valence_band_eV": 3.7, "below_conduction_band_eV": 1.04, "kind": "electron localised at the defect"}], "formation_energy_with_fermi_level_at_valence_band_top_eV": {"+1": -3.85, "0": -0.15}, "formation_energy_with_fermi_level_in_mid_gap_eV": -1.48, "growth_for_these_energies": {"favours_the_defect": "most", "chemical_potentials_from_elements_at_0_K_eV": {"F": -6.23, "O": -5.69}, "in_equilibrium_with": ["the phases into which the crystal would decompose, in its place", "solid SrO from the Materials Project", "solid Sr₂TiO₄ from the Materials Project", "solid SrF₂ from the Materials Project", "solid Ti₃O from the Materials Project"]}, "unpaired_electrons": {"+1": 0, "0": 1}, "capture_of_a_carrier": {"charge_before": 0, "captures": "hole", "zero_phonon_line_eV": 3.7, "relaxation_energy_eV": 1.13, "mean_phonon_energy_meV": 55, "huang_rhys_factor": 20.5, "classical_barrier_to_nonradiative_capture_eV": 1.47, "emission_peak_if_radiative_eV": 2.58, "emission_width_at_300_K_eV": 0.66}}, "structure": {"cell": {"a": 10.024}, "sites": [["Sr", "24d", 0, 0.25, 0.25], ["Ti", "4a", 0, 0, 0], ["O", "8c", 0.25, 0.25, 0.25], ["O", "24e", 0.203, 0, 0]], "relaxed_in": "r²SCAN", "starting_structure": "a guess, made by putting other elements into a structure that a learned potential had relaxed, and scaling its cell"}, "ground_state": {"method": "r²SCAN", "program": "our DFT code", "energy_above_hull_meV_per_atom": 74, "magnetic_order": "none"}, "notes_on_the_results": {"notes": ["Its formation energy is below zero at every Fermi level, so either the crystal takes up this defect in bulk, or a competing phase that would limit it isn't listed.", "Charges from +1 to −1 were calculated, in a supercell of 60 atoms whose images lie 10.0 Å apart. There, at one mean-value k-point, away from Γ, VASP relaxed ten defect structures with PBEsol, and then, with r²SCAN, the best at each charge that the defect held. A relaxation stops, often at its first step in the second functional, once it is predicted to gain under 4 meV more in the first or 8 meV in the second, and that gain is counted. One that runs out of steps may have up to 50 meV left. The size correction (after Kumagai and Oba) uses a static permittivity of 21. Of two sites it is on the one that is lowest at a charge of +1, by 0.80 eV in PBEsol. Its other charges were started only there, and on another site its levels may differ.", "Aligned by the mean electrostatic potential, HSE06's valence-band top lies 0.73 eV below r²SCAN's, and its conduction-band bottom 0.30 eV above r²SCAN's, whose gap is 3.71 eV with the supercell's settings. Unless it is said below, a deep level stays put while those edges move, so its depth changes by that edge's shift.", "At the level (+1/0) the electron is localised on a single Ti (one with 6 O neighbours). Its energy is taken from the orbital that it fills, in the distorted cell with that orbital empty, since r²SCAN would spread it out, and moves with the conduction-band bottom from r²SCAN to HSE06. It isn't known whether the defect can turn negative, since no starting structure put a second electron into the first one's distortion.", "At a charge of +1, it has 4 Sr at 2.56 Å and 1 Ti at 2.90 Å, where O had 1 Ti at 2.04 Å and 4 Sr at 2.55 Å, and lies 0.6 Å off the site. At a charge of 0 the defect has the localised electron. 86% of its orbital is on one Ti. The Ti's 6 bonds to O, of 2.03 to 2.05 Å, lengthen by between 0.00 and 0.17 Å.", "These energies put the crystal 74 meV per atom above its competing phases of other formulas, so it is taken as level with them, which narrows the chemical potentials' range or fixes them.", "At a charge of 0 the defect can capture a hole from the valence-band top, which frees 3.70 eV. The atoms then move, by 1.6 amu^½ Å in mass-weighted distance, and give 1.13 eV to phonons, so the emission peaks at 2.58 eV. Of that relaxation, 0.41 eV is the correction for the cell's size, mostly for the ions' polarisation beyond it. The motion and its forces are only those within the cell. By the forces that set off that motion, the phonons' mean energy is 55 meV, and so the Huang–Rhys factor is 20. That makes the band 0.59 eV wide at half its height in the cold, and 0.66 eV at 300 K. The two states' parabolas cross 1.5 eV up, which is the classical barrier to capture without light. Any error in HSE06's gap passes into these energies. Stiff modes rule the phonons' mean energy, so the Huang–Rhys factor is a lower bound. The hole is taken from its band's edge, though by this method it first traps itself in this crystal, by 0.67 eV, which would lower the zero-phonon line by as much. In our tests in GaN, this method's emission peaks were 0.15 to 0.9 eV too low.", "At a charge of −1 the extra electrons spread widely from each of the search's usual starting structures that settled in PBEsol, whose conduction band lies too low. So three distorted starting structures were relaxed again at a k-point where that band lies 0.19 eV higher. None gave a settled structure with those electrons localised in the gap. A DX centre isn't ruled out.", "By this method an electron also traps itself in the perfect crystal, by 0.81 eV, so no more than the rest of its depth binds it to the defect.", "F₂ and O₂ are taken as no richer than at 1000 K and 1 bar, and all else is at 0 K. With the Fermi level less than 3.85 eV above the valence-band top its energy is below zero, so it would form until it had pushed the Fermi level back. No growth is in equilibrium with so unstable a crystal. Its own atoms' chemical potentials are on average 0.07 eV higher than those that are used, and one element's may be many times that, which would shift the formation energies, but not the levels. The supercell's shape and volume were held, and the strain around this F reaches its images, so the formation energies may be too high or too low."], "on_the_method": {"known_error": "Twenty donors' levels were 0.15 eV from measured ones on average, but the seven deeper than 0.1 eV were 0.4 off and the worst 1.4; formation energies were 0.5 eV off for Schottky and Frenkel pairs, nearly all in halides, and a like calculation of neutral oxygen vacancies was 0.8 eV off."}}, "run_times": {"this_property": ["Our DFT code, r²SCAN single point (15 atoms, 4×4×4 k-mesh): 6 s on 4 vCPUs (AMD EPYC).", "Our DFT code, HSE06 single point with band energies (15 atoms, 3×3×3 k-mesh, bands at 1 k-point): 20 s on 16 vCPUs (AMD EPYC).", "Our DFT code, r²SCAN single point with band energies (15 atoms, 4×4×4 k-mesh, bands at 4 k-points): 7 s on 4 vCPUs (AMD EPYC).", "Our DFT code, r²SCAN DFPT Γ-point phonons, permittivity and Born charges with their ground state (15 atoms, 4×4×4 k-mesh, further k-points of its own for the field's response): 46 s on 16 vCPUs (AMD EPYC).", "pydefect, finite-size charge corrections, 13 runs: 2 to 3 s each on 4 vCPUs (AMD EPYC), summing to 30 s.", "Its runs, timed or not, include those on the perfect crystal, and any on an element, but not those behind its hull of competing phases."]}}